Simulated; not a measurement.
{"formula": "Sr6Sn5N2", "space_group": "Pmmn", "property": "relaxed structure and formation energy", "method": {"name": "r²SCAN", "program": "dft", "known_error": "On alloys and other crystals with few anions or none in our tests, it missed measured formation enthalpies by 0.05 eV per atom and volumes by 1.5% on average. Its competing phases and elements may have used any of our builds. Put on one zero, their energies agreed within 0.13 meV per atom in nine of ten, but about one magnetic run in fifty ended in another state."}, "notes": ["A learned potential took the relaxation's first steps, and DFT finished it. No distortion of lower symmetry was looked for, except any that an order of spins or orbitals brings, so the crystal may be unstable against one.", "The values with spin–orbit coupling rest on a further run, with no atom moved. All the others leave it out.", "The hull is built from a list of measured and predicted phases of these elements, in the same method. Most of those were relaxed by a learned potential and then loosely by DFT, which in a few left the potential's cell as it was.", "The states at the Fermi level are averaged over about 0.1 eV.", "A label such as Sr1 counts that element's sites, in the structure's order.", "The formation energy is relative to fcc Sr (ferromagnetic in r²SCAN, unlike the real metal; the moments lower that metal by about 8 meV per Sr atom), grey Sn and N₂ molecules.", "Our list of phases has no other structure of this formula, so none was compared."], "structure": {"origin_choice": 2, "cell": {"a": 4.288, "b": 18.9, "c": 9.549}, "sites": [["Sr", "2a", 0.25, 0.25, 0.2362], ["Sr", "2b", 0.25, 0.75, 0.1653], ["Sr", "4e", 0.25, 0.0679, 0.8813], ["Sr", "4e", 0.25, 0.612, 0.4485], ["Sn", "2a", 0.25, 0.25, 0.5733], ["Sn", "4e", 0.25, 0.053, 0.2756], ["Sn", "4e", 0.25, 0.6228, 0.8653], ["N", "4e", 0.25, 0.1642, 0.7134]], "relaxed_in": "r²SCAN", "before_relaxation": {"source": "a guess, made by putting other elements into another crystal's structure, and relaxing or resizing it with learned potentials", "space_group": "Pmmn", "origin_choice": 2, "cell": {"a": 4.258, "b": 18.866, "c": 9.612}, "sites": [["Sr", "2a", 0.25, 0.25, 0.2381], ["Sr", "2b", 0.25, 0.75, 0.166], ["Sr", "4e", 0.25, 0.0688, 0.8811], ["Sr", "4e", 0.25, 0.6097, 0.4492], ["Sn", "2a", 0.25, 0.25, 0.5724], ["Sn", "4e", 0.25, 0.0539, 0.2748], ["Sn", "4e", 0.25, 0.6241, 0.8653], ["N", "4e", 0.25, 0.1643, 0.7122]]}}, "values": {"formation_energy_eV_per_atom": -0.734, "energy_above_hull_meV_per_atom": 29, "cohesive_energy_eV_per_atom": 3.55, "band_gap_eV": 0.0, "states_at_fermi_level_per_eV_per_atom": 0.13, "unenhanced_sommerfeld_coefficient_mJ_per_K2_per_mol_of_atoms": 0.31, "density_g_per_cm3": 4.92, "volume_Å3_per_atom": 29.76, "magnetic_order": "none", "formation_energy_with_spin_orbit_eV_per_atom": -0.735, "band_gap_with_spin_orbit_eV": 0.0, "states_at_fermi_level_with_spin_orbit_per_eV_per_atom": 0.13, "dimensions_of_bonding": 3, "is_polar": false, "nearest_neighbours_Å": {"Sn–N": 2.1, "Sr–N": 2.42, "Sn–Sn": 2.85, "Sr–Sn": 3.22}, "neighbours": {"Sr1": "7 Sn (1 at 3.22, 4 at 3.36 and 2 at 3.74 Å)", "Sr2": "4 N at 2.93 Å, 4 Sn (2 at 3.29 and 2 at 3.74 Å) and 2 Sr at 3.76 Å", "Sr3": "1 N at 2.42 Å and 5 Sn (2 at 3.39, 2 at 3.47 and 1 at 3.61 Å)", "Sr4": "2 N at 2.82 Å (99° apart) and 5 Sn (2 at 3.38, 1 at 3.53 and 2 at 3.58 Å)", "Sn1": "2 N at 2.10 Å (101° apart) and 7 Sr (1 at 3.22, 2 at 3.29 and 4 at 3.38 Å)", "Sn2": "2 Sn at 2.85 Å (97° apart) and 7 Sr at 3.47 to 3.78 Å", "Sn3": "2 Sn at 2.85 Å (97° apart) and 6 Sr at 3.36 to 3.74 Å [1 more Sr at 3.99 Å]", "N": "1 Sn at 2.10 Å and 5 Sr (1 at 2.42, 2 at 2.82 and 2 at 2.93 Å) [NSnSr₅ octahedron, uneven bonds, angles 80 to 99°]"}, "lowest_mixture_of_other_formulas": [{"formula": "SrSn", "space_group": "Cmcm", "share_of_atoms": 0.615, "formation_energy_eV_per_atom": -0.795, "structure_is_from": "the Materials Project"}, {"formula": "Sr2SnN2", "space_group": "P4_2/mbc", "share_of_atoms": 0.385, "formation_energy_eV_per_atom": -0.712, "structure_is_by_analogy": true}], "energy_above_that_mixture_meV_per_atom": 29}, "notes_on_the_results": {"notes": ["Through its 4 N, Sr2 shares edges with 4 Sr, and corners with 8 Sr (Sr–N–Sr 99 to 165°). Through its 1 N, Sr3 shares corners with 4 Sr (Sr–N–Sr 96 to 99°). Through its 2 N, Sr4 shares an edge with 1 Sr, and corners with 6 Sr (Sr–N–Sr 96 to 165°). That count leaves out Sn.", "The relaxed crystal is itself among the listed phases, one built by analogy with a form of Sr₆Ge₅N₂.", "No moments survive from a start with parallel spins."]}, "run_times": {"relaxation_and_ground_state": ["The learned potential PET-MAD, first guess at the structure, which DFT may not use (26 atoms): 9 s on 4 vCPUs (AMD EPYC).", "r²SCAN single point (26 atoms, 12 k-points, spin-polarised): 42 s on 4 vCPUs (Intel Xeon).", "r²SCAN single point, 3 runs (26 atoms): from 12 s (112 k-points) to 20 s (42 k-points, spin-polarised, light settings) on 16 vCPUs, summing to 47 s.", "r²SCAN relaxation (26 atoms, 48 k-points, 5 steps): 35 s on 16 vCPUs (Intel Xeon).", "r²SCAN single point with band energies (26 atoms, 72 k-points, bands at 84 k-points): 45 s on 16 vCPUs (Intel Xeon).", "r²SCAN single point with density of states (26 atoms, 30 k-points, 240-point k-mesh for the density of states): 17 s on 16 vCPUs (AMD EPYC).", "r²SCAN+SOC single point with density of states (26 atoms, 30 k-points, 240-point k-mesh for the density of states): 1.7 min on 16 vCPUs (Intel Xeon).", "Together these used 68 vCPU-minutes."]}}